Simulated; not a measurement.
{"property": "binding of a point defect to a dislocation", "host": "AlN", "host_structure": "wurtzite", "dislocation": "threading screw (c-type) dislocation", "burgers_vector": "[0001], 4.98 Å long", "line": "[0001]", "form": "a bonding from a further search", "defect": "H in place of N", "series": ["Substitutes for N, and its vacancy, at the threading screw (c-type) dislocation in AlN, by defect", "H in place of N at the dislocations of AlN, by dislocation"], "definition": "The defect's energy in the perfect crystal less that at its best place found at the core, each over the same cell without it, so that a positive value means attraction. The defect is defined by the atoms added and removed, and may take any shape. The main value has the Fermi level at the middle of each method's own gap, and on each side the charge that HSE06 makes stable there, among those found. The cores' own bands keep their filling.", "cell": "A periodic cell of 672 atoms, 10.0 Å long along the line, has two straight dislocations of opposite sign. Each lies 19 Å from the nearest other, and the cell was strained to cancel its mean stress, except along the line. One dislocation takes the defect.", "method": "Plane-wave PAW DFT in our DFT code, at 0 K, with no vibrations or spin–orbit coupling. Every run has a cutoff of 330 eV (the middle of its fade, and below the program's default for many elements) and Gaussian smearing of 0.01 eV. r²SCAN relaxed the structures, at its own lattice. The values in HSE06 and a dielectric-dependent r²SCAN hybrid (23.6% exact exchange, which is 1/ε∞ in r²SCAN) are single points on those. Each supercell's energy follows our DFT code's search for lower electronic states, magnetic ones included. The reference is a perfect supercell of 672 atoms with the same length along the line. Forces are under 0.02 eV/Å, at the k-point (¼, ¼, ¼). Charged cells have Kumagai and Oba's correction, with r²SCAN's static permittivity (a mean of 8.2), and the two cells are aligned by the potential at the atoms farthest from the cores. A charge counts only where our own test finds its carriers bound to the defect, and not spread through the cell or along a core. A carrier that only a hybrid's own relaxation would trap is missed.", "search": "At the core the learned potential PET-MAD made 62 relaxations, from unlike sites and from random leaps. At each charge of the main search another learned potential relaxed 42 starts. DFT relaxed 26 structures: the lowest of those and some sites picked for their strain or bonding, and at other charges its own lowest and some with a bond opened. The perfect crystal was searched likewise, with 16 in DFT.", "known_errors": "This kind of calculation missed its small check against measurements. In Si, r²SCAN binds neutral O 44% and neutral B 90% more strongly than measured, and neutral Au 53% more weakly, though measurements average over sites. A weaker check of sites, mostly against images of nitride alloys, passed with 9 of 10: in eight cases in GaN, AlN and diamond (four from one experiment) r²SCAN puts the solute on the observed side of the core, as its size alone would, and in GaN it picks the dislocation that gathers more Al, but not the one that gathers more Mg. Binding energies in other hosts, and the charge levels, are unchecked. In 15 repeats, a cell with 1.8 times the atoms changed r²SCAN's binding by 0.025 eV (3%) on average, and by up to 0.08 eV (20%) for a charged dopant in GaAs. In 5, a longer line changed it by 0.016 eV (1%) on average. In 29 random cases, two searches from different seeds, one twice as wide and neither with exchanges of atoms, gave main values within 0.05 eV in 25. For a vacancy and an interstitial in SiC they differed by 0.6 and 0.7 eV (19 and 66%). In 6 cases the energy at some charge differed by over 0.1 eV, so the other charges and the levels are less sure. On 67 bindings in 14 semiconductors, r²SCAN in VASP differed by 0.024 eV (2%) on average, and at most by 0.18 eV (43%), for Cu in InP. That leaves out five in which VASP ended in another spin state, and those in which it gave no value. In 58 tests of r²SCAN, PBEsol and RPBE on small cells, these settings gave forces within 0.5% of those at 600 eV with the default cores.", "charge": {"at_the_core": 0, "in_the_perfect_crystal": 2}, "binding_energy_eV": {"r²SCAN": 4.92, "HSE06": 4.45, "dielectric-dependent r²SCAN hybrid": 4.59}, "agreement": "All find attraction. They span 0.47 eV, or 10% of their mean size.", "by_charge": {"+2": {"r²SCAN at the core": "2 Al at 1.60–1.68 Å, 0.0 μB", "r²SCAN in the perfect crystal": "3 Al at 2.02–2.03 Å, 0.0 μB", "binding_eV": {"r²SCAN": 3.65, "HSE06": 3.6}}, "+1": {"r²SCAN at the core": "2 Al at 1.62–1.72 Å, 1.0 μB", "r²SCAN in the perfect crystal": "2 Al at 1.76–1.77 Å, 1.0 μB", "binding_eV": {"r²SCAN": 4.66}}, "0": {"r²SCAN at the core": "2 Al at 1.71–1.76 Å, 0.0 μB", "r²SCAN in the perfect crystal": "2 Al at 1.63 Å, 0.0 μB", "binding_eV": {"r²SCAN": 5.21, "HSE06": 5.16}}, "−1": {"r²SCAN at the core": "2 Al at 1.62–1.72 Å, 1.0 μB, but not stable while the clean core is neutral, so the core itself may hold these carriers", "r²SCAN in the perfect crystal": "3 Al at 1.63–1.99 Å, 1.0 μB"}, "−2": {"r²SCAN at the core": "2 Al at 1.60–1.74 Å, 0.0 μB, but not stable while the clean core is neutral, so the core itself may hold these carriers", "r²SCAN in the perfect crystal": "3 Al at 1.63–1.93 Å, 0.0 μB"}}, "charge_levels": {"about": "Transitions between the charges that count, in eV above the perfect crystal's valence edge, so with no shallow, hydrogen-like ones. HSE06 has only the charges that r²SCAN makes stable in or near its gap, at the core or in the crystal. The core's are given only within the window in which the clean core stays neutral, as judged by the clean array's bands and by opening or forming a bond to trap two carriers, with like trials of one. Here it's narrowed by a deeper trap, which separate runs found by relaxing a guest's charged form without the guest.", "r²SCAN": {"crystal's_gap": 4.91, "in_the_perfect_crystal": {"+2/0": 2.6, "0/−1": 4.14, "−1/−2": 4.74}, "window": [1.14, 3.24], "at_the_core": {"+2/+1": 1.73, "+1/0": 1.9}, "binding_eV_with_the_Fermi_level_at_the_window's_ends": [3.65, 5.22]}, "HSE06": {"crystal's_gap": 5.59, "in_the_perfect_crystal": {"+2/0": 3.15, "0/−1": 4.75, "−1/−2": 5.24}, "window": [1.78, 3.77], "at_the_core": {"+2/+1": 2.36, "+1/0": 2.38}, "binding_eV_with_the_Fermi_level_at_the_window's_ends": [3.6, 5.16]}}, "by_place": {"about": "r²SCAN's binding at each unlike place that it relaxed, with the charge 0 there and in the perfect crystal.", "columns": ["x from the core's middle (Å)", "y", "the clean site's volume (% over the crystal's)", "nearest atoms", "binding (eV)"], "rows": [[0.3, -1.4, 4.0, "2 Al at 1.71–1.76 Å", 5.21], [0.7, -1.0, 2.0, "3 Al at 1.68–1.92 Å", 4.56], [-0.2, -1.6, 2.0, "2 Al at 1.61–1.63 Å", 3.93], [-1.9, -1.5, 24.5, "2 Al at 1.62–1.68 Å", 3.65], [-2.2, -1.9, -9.0, "2 Al at 1.58 Å", 3.05], [9.3, 8.5, 0.2, "2 Al at 1.61–1.63 Å", 0.12, "between the dislocations"]]}, "structures_in_r²SCAN": {"about": "Of the main states. Atoms are given in Å from the guest, with z along the line, and at the core y normal to {1-100}. The crystal's nearest neighbours are 1.89 Å apart. A Löwdin charge depends on its basis, and suits only a comparison of the two places.", "clean_core": {"period_ang": 9.96, "in_9.96_ang_of_line": {"rings_of_3_4_5_or_7_atoms": {"4": 4}, "atoms_without_their_four_usual_neighbours": {"Al bonded to 3 N": 4, "N bonded to 3 Al": 4}}, "shortest_and_longest_bonds_ang": {"Al–N": [1.75, 2.12]}, "least_and_greatest_bond_angle_deg": [82, 162]}, "at_the_core": {"ang_from_the_core's_middle": 1.4, "clean_site's_Voronoi_volume_percent_over_the_crystal's": 4.0, "clean_site's_neighbours": {"Al": 3}, "electron's_potential_energy_at_the_clean_site_over_the_far_atoms'_eV": 0.22, "nearest_atoms": "2 Al at 1.71–1.76 Å", "ang_off_its_site": 1.05, "host_atoms_that_moved_over_0.3_bonds": 0, "Lowdin_charge_e": -0.2, "moment_added_to_the_cell_muB": 0.0, "atoms": ["H 0.00 0.00 0.00", "Al 1.26 -0.54 1.02", "Al -1.71 -0.40 -0.08", "N -1.72 -0.42 1.81", "N 1.19 -0.50 -2.21", "N -0.49 2.51 0.27", "N 1.31 -2.24 0.16", "Al -0.72 2.17 -1.51", "Al -0.51 0.16 -2.84", "N -1.81 -2.22 -0.48", "N 2.76 0.51 0.78", "Al 2.67 0.44 -1.13", "Al 1.21 -2.28 -1.75", "Al -0.31 -3.15 0.43", "N 1.35 -0.50 2.89"]}, "in_the_perfect_crystal": {"nearest_atoms": "3 Al at 2.02–2.03 Å", "ang_off_its_site": 0.21, "host_atoms_that_moved_over_0.3_bonds": 0, "Lowdin_charge_e": -0.23, "moment_added_to_the_cell_muB": 0.0, "charge_correction_eV": 0.26, "atoms": ["H 0.00 0.00 0.00", "Al -1.70 0.98 0.48", "Al 0.00 -1.97 0.48", "Al 1.71 0.98 0.48", "Al 0.00 0.00 -2.65", "N -1.54 0.89 2.32", "N 0.00 -1.78 2.32", "N 1.54 0.89 2.32", "Al 0.00 0.00 2.94", "N -3.09 0.00 -0.20", "N -1.55 -2.68 -0.20", "N -1.54 2.68 -0.20", "N 1.55 -2.68 -0.20", "N 1.54 2.68 -0.20", "N 3.09 0.00 -0.20", "N 0.00 -1.82 -2.70", "N -1.57 0.91 -2.70", "N 1.57 0.91 -2.70"]}}, "run_times": ["r²SCAN relaxation of the host alone in the dipole's cell, with a search for lower electronic states, in our DFT code (672 atoms): 553 s on 16 vCPUs (AMD EPYC).", "a search of a defect's sites and shapes, with the learned potential PET-MAD, 2 runs (672 atoms): 352 to 554 s each on 16 vCPUs (AMD EPYC).", "r²SCAN relaxation of the defect in the dipole's cell, with a search for lower electronic states, in our DFT code, 26 runs (672 atoms): 24 to 72 s each on one H100.", "relaxations with a learned potential, and not DFT, 10 runs (672 atoms): 9 to 45 s each on one shared H100.", "r²SCAN relaxation of the host after the guest has left, in the dipole's cell, with a search for lower electronic states, in our DFT code, 4 runs (672 atoms): 25 to 30 s each on one H100.", "HSE06 single point of the defect in the dipole's cell, with a search for lower electronic states, in our DFT code, 5 runs (672 atoms): 39 to 42 s each on one H100.", "HSE06 single point of the host alone in the dipole's cell, with a search for lower electronic states, in our DFT code (672 atoms): 37 s on one H200.", "r²SCAN relaxation of carriers that the clean core traps, in the dipole's cell, with a search for lower electronic states, in our DFT code, 11 runs (672 atoms): 645 to 8,561 s each on 16 vCPUs (AMD EPYC, Intel Xeon).", "r²SCAN relaxation of the host after the guest has left, in the dipole's cell, with a search for lower electronic states, in our DFT code, 3 runs (672 atoms): 529 to 1,340 s each on 16 vCPUs (AMD EPYC, Intel Xeon).", "HSE06 single point of carriers that the clean core traps, in the dipole's cell, with a search for lower electronic states, in our DFT code, 4 runs (672 atoms): 1,423 to 1,816 s each on 32 vCPUs (AMD EPYC 9755, Intel Xeon).", "dielectric-dependent r²SCAN hybrid single point of the defect in the dipole's cell, with a search for lower electronic states, in our DFT code (672 atoms): 53 s on one H100.", "dielectric-dependent r²SCAN hybrid single point of the host alone in the dipole's cell, with a search for lower electronic states, in our DFT code (672 atoms): 53 s on one H200.", "r²SCAN relaxation of the host alone in the perfect supercell, with a search for lower electronic states, in our DFT code (672 atoms): 371 s on 16 vCPUs (AMD EPYC).", "r²SCAN relaxation of the defect in the perfect supercell, with a search for lower electronic states, in our DFT code, 16 runs (672 atoms): 25 to 76 s each on one H100.", "HSE06 single point of the defect in the perfect supercell, with a search for lower electronic states, in our DFT code, 4 runs (672 atoms): 39 to 58 s each on one H100.", "HSE06 single point of the host alone in the perfect supercell, with a search for lower electronic states, in our DFT code (672 atoms): 45 s on one H200.", "dielectric-dependent r²SCAN hybrid single point of the defect in the perfect supercell, with a search for lower electronic states, in our DFT code (672 atoms): 52 s on one H100.", "dielectric-dependent r²SCAN hybrid single point of the host alone in the perfect supercell, with a search for lower electronic states, in our DFT code (672 atoms): 54 s on one H200."]}